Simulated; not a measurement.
{"formula": "LaCo2Al", "space_group": "P6_3/mmc", "property": "magnetic ground state among collinear orders", "method": {"name": "r²SCAN", "program": "dft", "known_error": "On metals of V to Ni other than oxides and halides in our tests, it told rightly whether a magnet has a net moment or is an antiferromagnet in 82 of 96, made strong magnets' net moments 14% too large on average, and gave moments to 13 of 22 that have no magnetic order. Its competing phases and elements may have used any of our builds. Put on one zero, their energies agreed within 0.13 meV per atom in nine of ten, but about one magnetic run in fifty ended in another state."}, "notes": ["The moments are spins alone, and a site's is that within a sphere whose radius is about 0.4 of its atom's shortest bond.", "Moments that are too large can reverse the polarisation's sign, as they do in iron.", "r²SCAN puts the magnetic metals Cr, Fe and Co too low in energy beside many of their compounds, so one that has been made can seem unstable, most of all where that element is among its competing phases.", "In our tests r²SCAN made most magnetic metals' net moments too large, a few by over half. A weak moment can be several times too large, and even a large one may not be real."], "caution": "Some of these results are doubtful; see the notes after them.", "values": {"magnetic_order": "ferromagnetic", "kind_of_order_is_decided_in_this_method": true, "net_moment_μB_per_formula_unit": 3.01, "magnetisation_T": 0.44, "site_moments_μB": {"La": -0.05, "Co": 1.64, "Al": -0.04}, "spin_polarisation_at_fermi_level_percent": -30, "list_of_orders": [{"order": "parallel spins", "energy_meV_per_magnetic_atom": 0}, {"order": "spins opposed in none of the Co–Co pairs at 2.46 Å and half at 4.80 Å", "energy_meV_per_magnetic_atom": 8.9}, {"order": "spins opposed in none of the Co–Co pairs at 2.46 Å and all at 4.80 Å", "energy_meV_per_magnetic_atom": 14.6}, {"order": "spins opposed in 1/3 of the Co–Co pairs at 2.46 Å and all at 4.80 Å", "energy_meV_per_magnetic_atom": 139}, {"order": "spins opposed in all of the Co–Co pairs at 2.46 Å and none at 4.80 Å (0.2 μB on Co)", "energy_meV_per_magnetic_atom": 267}]}, "structure": {"cell": {"a": 4.215, "c": 10.293}, "sites": [["La", "2c", "1/3", "2/3", 0.25], ["Co", "4f", "1/3", "2/3", 0.5168], ["Al", "2a", 0, 0, 0]], "relaxed_in": "r²SCAN", "starting_structure": "a calculated one from the Alexandria database"}, "ground_state": {"method": "r²SCAN", "program": "dft", "energy_above_hull_meV_per_atom": 87}, "notes_on_the_results": {"notes": ["By their coarse meshes of k-points, the list's energies can be several meV off.", "The polarisation is averaged over about 0.1 eV, and is negative since it favours the minority spin.", "This is the lowest state found from ten collinear starts. The list's distances and energies, per Co, are from rougher runs with fewer k-points, on the structure relaxed from parallel spins. With the two compared states relaxed and with the full k-points, the best other state lies 10.8 meV per Co higher. The list leaves out further states, from +140 up."]}}